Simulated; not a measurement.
{"formula": "PrAlO3", "space_group": "R-3c", "property": "infrared spectrum", "method": {"name": "r²SCAN, from the harmonic vibrations at Γ and the Born charges", "program": "our DFT code", "known_error": "In our tests of r²SCAN on 200 measured infrared and Raman lines of 41 crystals, half of the frequencies were within 1.6% and nine in ten within 7%, soft ones worst, but no intensity was compared with a measurement; none of those tests used our PAW files with 4f in the core."}, "notes": ["By symmetry, the optical modes are A1g + 4Eg, seen in Raman spectra alone; 3A2u + 5Eu, seen in infrared spectra alone; and 2A1u + 3A2g, seen in neither.", "Only a few kinds of bond are examined in naming a mode's motion, so it may also stretch others.", "The lines are at their harmonic, transverse frequencies. Stability away from Γ wasn't calculated. Intensities are areas, averaged over directions and for a mole of the formula as it's written. A relative one has the largest as 100, and is null where symmetry forbids the line. Brackets give the direction of the field that is absorbed. Only the main shares of the kinetic energy are given.", "The remaining notes are on the crystal's structure and ground state.", "Pr is calculated as trivalent, with its 4f electrons held in the core, so their moment and levels are left out. Its PAW file is pslibrary's, regenerated with an added f projector that was set by agreement with VASP.", "Pr's filled 4f level can really lie above the anions' bands, and narrow the gap greatly.", "The gap in r²SCAN is usually too narrow, unless a real 4f level lies inside it."], "values": {"infrared_active_lines": 8, "strongest_line_cm-1": 433, "its_intensity_km_per_mol": 1822, "total_intensity_km_per_mol": 4517, "highest_polar_longitudinal_frequency_cm-1": 741, "lines": [{"frequency_cm-1": 56, "symmetry": "Eg", "relative_intensity": null, "raman_active": true, "kinetic_energy": "O 90%"}, {"frequency_cm-1": 134, "symmetry": "A2g", "relative_intensity": null, "raman_active": false, "kinetic_energy": "Pr 99%"}, {"frequency_cm-1": 159, "symmetry": "A2u (∥ c)", "relative_intensity": 30, "raman_active": false, "kinetic_energy": "O 54%, Pr 34%"}, {"frequency_cm-1": 165, "symmetry": "Eg", "relative_intensity": null, "raman_active": true, "kinetic_energy": "Pr 90%"}, {"frequency_cm-1": 198, "symmetry": "Eu (⊥ c)", "relative_intensity": 54, "raman_active": false, "kinetic_energy": "O 52%, Pr 33%, Al 15%"}, {"frequency_cm-1": 230, "symmetry": "A1g", "relative_intensity": null, "raman_active": true, "kinetic_energy": "O 100%"}, {"frequency_cm-1": 315, "symmetry": "Eu (⊥ c)", "relative_intensity": 0, "raman_active": false, "kinetic_energy": "O 96%"}, {"frequency_cm-1": 391, "symmetry": "A1u", "relative_intensity": null, "raman_active": false, "kinetic_energy": "O 98%"}, {"frequency_cm-1": 427, "symmetry": "A2u (∥ c)", "relative_intensity": 40, "raman_active": false, "kinetic_energy": "Al 67%, O 32%"}, {"frequency_cm-1": 433, "symmetry": "Eu (⊥ c)", "relative_intensity": 100, "raman_active": false, "kinetic_energy": "Al 64%, O 36%", "motion": "stretches Al–O"}, {"frequency_cm-1": 471, "symmetry": "A2g", "relative_intensity": null, "raman_active": false, "kinetic_energy": "O 99%"}, {"frequency_cm-1": 475, "symmetry": "Eg", "relative_intensity": null, "raman_active": true, "kinetic_energy": "O 100%", "motion": "stretches Al–O"}, {"frequency_cm-1": 497, "symmetry": "Eu (⊥ c)", "relative_intensity": 1, "raman_active": false, "kinetic_energy": "Al 99%", "motion": "stretches Al–O"}, {"frequency_cm-1": 503, "symmetry": "A1u", "relative_intensity": null, "raman_active": false, "kinetic_energy": "Al 98%", "motion": "stretches Al–O"}, {"frequency_cm-1": 505, "symmetry": "Eg", "relative_intensity": null, "raman_active": true, "kinetic_energy": "O 100%"}, {"frequency_cm-1": 638, "symmetry": "A2u (∥ c)", "relative_intensity": 9, "raman_active": false, "kinetic_energy": "O 92%", "motion": "stretches Al–O"}, {"frequency_cm-1": 663, "symmetry": "Eu (⊥ c)", "relative_intensity": 13, "raman_active": false, "kinetic_energy": "O 93%", "motion": "stretches Al–O"}, {"frequency_cm-1": 770, "symmetry": "A2g", "relative_intensity": null, "raman_active": false, "kinetic_energy": "O 100%", "motion": "stretches Al–O"}]}, "structure": {"cell": {"a": 5.353, "c": 12.995}, "sites": [["Pr", "6a", 0, 0, 0.25], ["Al", "6b", 0, 0, 0], ["O", "18e", 0.4585, 0, 0.25]], "relaxed_in": "r²SCAN", "starting_structure": "a calculated one from the Materials Project"}, "ground_state": {"method": "r²SCAN", "program": "our DFT code", "energy_above_hull_meV_per_atom": 0, "magnetic_order_without_4f_moments": "none"}, "notes_on_the_results": {"notes": ["The Born charges, as means over directions and each element's atoms, are 4.27 for Pr, 2.96 for Al and −2.41 for O."]}, "run_times": {"this_property": ["Our DFT code, r²SCAN DFPT Γ-point phonons, permittivity and Born charges with their ground state (10 atoms, 108 k-points, 144-point k-mesh for the field's response in a reduced basis, 768-point k-mesh for the sum of the electric susceptibility): 1.8 min on 16 vCPUs (AMD EPYC)."]}}